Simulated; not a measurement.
{"formula": "CsTb2Ag3Te5", "space_group": "Cmcm", "property": "band gap", "method": {"name": "HSE06, without phonons or spin–orbit coupling, but for the values that name the coupling", "program": "our DFT code", "known_error": "In our tests on 80 compounds of Cu or Ag, HSE06 missed the measured gap by 0.35 eV on average, and was usually too narrow."}, "notes": ["Real 4f levels can lie within the gap, and absorb light below it.", "Coordinates of k are in the reciprocal axes of the conventional cell.", "The remaining notes are on the crystal's structure and ground state.", "Tb is calculated as trivalent, with its 4f electrons held in the core, so their moment and levels are left out. Its PAW file is pslibrary's, regenerated with an added f projector that was set by agreement with VASP.", "The ground state's values with spin–orbit coupling are our DFT code's without it, plus the changes that VASP finds in r²SCAN, since our DFT code can't add it with our PAW files that hold 4f electrons in the core."], "caution": "The crystal's structure or ground state is in some doubt; see the notes after the results.", "structure": {"cell": {"a": 4.534, "b": 16.192, "c": 18.521}, "sites": [["Cs", "4c", 0, 0.0571, 0.25], ["Ag", "4c", 0, 0.3406, 0.25], ["Ag", "8f", 0, 0.4171, 0.5324], ["Tb", "8f", 0, 0.1921, 0.5941], ["Te", "4c", 0, 0.7436, 0.25], ["Te", "8f", 0, 0.1759, 0.0719], ["Te", "8f", 0, 0.4366, 0.1196]], "relaxed_in": "r²SCAN+rVV10", "starting_structure": "a measured one from the Crystallography Open Database"}, "values": {"band_gap_eV": 1.61, "gap_type": "indirect", "valence_top_at": "Γ", "conduction_bottom_at": "zone-boundary point k = (0, 1, 0)", "least_direct_gap_eV": 1.74, "least_direct_gap_at": "Γ", "band_gap_with_spin_orbit_eV": 1.42, "least_direct_gap_with_spin_orbit_eV": 1.55}, "ground_state": {"method": "r²SCAN+rVV10", "program": "our DFT code", "energy_above_hull_meV_per_atom": 0, "band_gap_eV": 1.25, "band_gap_with_spin_orbit_eV": 1.06, "magnetic_order_without_4f_moments": "none"}, "notes_on_the_results": {"notes": ["The gap with spin–orbit coupling is HSE06's, less the 0.19 eV that the coupling takes from the gap in VASP's r²SCAN on this structure. That is only an estimate, and may be too wide, since VASP's band edges weren't searched for. The least direct gap with it is estimated in the same way. The coupling can't be added in our DFT code, since our PAW files with 4f electrons in the core are only scalar-relativistic.", "The remaining notes are on the crystal's structure and ground state.", "The ground state's band edges weren't searched for again with spin–orbit coupling, so its gap with that may be too wide."]}, "run_times": {"this_property": ["Our DFT code, HSE06 single point with band energies (22 atoms, 20 k-points, bands at 4 k-points): 6.2 min on 32 vCPUs (AMD EPYC)."]}}